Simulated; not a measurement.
{"material": "amorphous CaO on Ge₇Sn", "family": "amorphous insulators on silicon, germanium and other cubic channels", "design": {"channel": "Ge7Sn", "host": "Ca", "guest": null, "share": 0.5, "nitrogen": 0}, "what": "one periodic stack of amorphous CaO and Ge₇Sn(001), with two interfaces", "formula": "Ca71Sn12Ge76O87", "method": "A stack is periodic, with two abrupt interfaces on Ge₇Sn(001), and has no native oxide, interlayer, hydrogen or fixed charge. The insulator has just enough extra anions to take the electrons of the faces' cut bonds. The channel is an unstrained, ordered cell of eight atoms, and not a random alloy. The insulator was melted and quenched between the faces by the learned potential PET-MAD, with every mass set to 25 u, under restraints that keep the channel whole, its back bonds free of anions, the anions apart and the film unpolarised. Then r²SCAN relaxed it for up to about eight steps at one k-point, with the channel's inner planes held, and lined up the two sides by the potentials at their atoms. The insulator's edges are medians over 6 cells of the glass alone, which PET-MAD quenched and r²SCAN relaxed. They are from PBE0 with 1/ε∞ of exact exchange, in one snapshot of PET-MAD's zero-point and 300 K vibrations. The channel's edges are HSE06's at r²SCAN's lattice, with the valence edge raised as spin–orbit coupling raises r²SCAN's. The code is our DFT code, but for the channel's lattice and spin–orbit shift and the glass's ε∞, which are VASP's.", "check_against_measurements": {"summary": "This method failed its check, against internal photoemission from one group on 12 channels and photoemission from seven groups on silicon. Between channels, a change in the insulator's conduction edge over the channel's valence edge was 0.68 eV off (root mean square), where 0.5 was allowed and predicting no change gives 0.70. A change of insulator was 0.69 eV off for electrons, against 0.64, and 0.87 for holes, against 0.92. Without silica, both were about twice as far off as predicting no change. Against internal photoemission, the conduction edges of insulators other than silica lay 0.5 eV too low on silicon, on average, and 0.5 eV too high on germanium. Barriers for holes were 0.7 eV too high on average, and Al₂O₃'s and HfO₂'s on silicon 0.9 to 2.3 eV too high. Nine of the alloy channels weren't compared, SiGe among them. The channel's gap, which the barrier for electrons subtracts, is unchecked, as are the density, the permittivity and the bonds.", "properties": {}}, "caveats": ["The potential feels no long-range field, and it sets where the ions near the interface end up, and so the interface's dipole. Melting eight pairs again in r²SCAN moved their mean barriers by up to 0.7 eV, and the standard errors leave that out.", "A stack has a gap if r²SCAN gives it over 0.3 eV at its one k-point. The others are averaged in, and the mean is unsound if they are the majority.", "By our own rule, a cell is partly crystallised if its cations' strongest Bragg peak is over half a perfect crystal's. Glassy ones have 0.15 to 0.4 of it, and some lie between.", "The hybrid's gaps of these glasses can miss those of real films by about 2 eV either way. Silica's is 9.9 eV against a measured 8.9 (Afanas'ev and Stesmans, 2000)."], "caution": "Some of these results are doubtful; see the notes after them.", "this_stack": {"electron_barrier_ev": 2.351, "hole_barrier_ev": 2.398, "r2scan_gap_at_one_k_point_ev": 0.467}, "mean_of_all_stacks": {"electron_barrier_ev": 2.473, "hole_barrier_ev": 2.276, "percent_with_a_gap": 80.0}, "partly_crystallised": false, "strongest_bragg_peak_of_the_cations": 0.402, "mean_atom_of_the_channel_faces": {"bonds_to_insulator_anions": 2.125, "bonds_to_insulator_cations": 0.0, "bonds_along_the_face": 0.0, "share_with_under_four_bonds": 0.0}, "largest_force_left_ev_angstrom": 0.322, "quench_ps": 13.8, "structure_from_learned_potential": {"lattice_angstrom": [[11.592, 0.0, 0.0], [0.0, 11.592, 0.0], [0.0, 0.0, 36.774]], "sites_fractional": [["Ge", 0.0466, 0.0043, 0.4017], ["Ge", 0.2437, 0.2262, 0.3982], ["Ge", 0.0258, 0.4701, 0.3971], ["Ge", 0.3202, 0.7623, 0.4246], ["Ge", 0.5152, 0.9771, 0.3938], ["Ge", 0.7956, 0.2734, 0.4006], ["Ge", 0.5402, 0.5062, 0.3968], ["Ge", 0.7286, 0.7283, 0.4032], ["Ge", 0.1368, 0.357, 0.3539], ["Sn", 0.3874, 0.1178, 0.3557], ["Ge", 0.157, 0.8608, 0.3601], ["Sn", 0.3677, 0.6313, 0.364], ["Ge", 0.6505, 0.3755, 0.3569], ["Sn", 0.8879, 0.1081, 0.3596], ["Ge", 0.6327, 0.8551, 0.3546], ["Sn", 0.8945, 0.6292, 0.3625], ["Ge", 0.0008, 0.2472, 0.3156], ["Ge", 0.2465, 0.996, 0.3157], ["Ge", 0.0123, 0.7636, 0.318], ["Ge", 0.2493, 0.4975, 0.3176], ["Ge", 0.5132, 0.2595, 0.3172], ["Ge", 0.7468, 0.9924, 0.3168], ["Ge", 0.4969, 0.7474, 0.3165], ["Ge", 0.7604, 0.506, 0.3171], ["Ge", 0.125, 0.125, 0.2771], ["Ge", 0.375, 0.375, 0.2771], ["Ge", 0.125, 0.625, 0.2771], ["Ge", 0.375, 0.875, 0.2771], ["Ge", 0.625, 0.125, 0.2771], ["Ge", 0.875, 0.375, 0.2771], ["Ge", 0.625, 0.625, 0.2771], ["Ge", 0.875, 0.875, 0.2771], ["Ge", 0.0041, 0.9959, 0.239], ["Ge", 0.2459, 0.2541, 0.239], ["Ge", 0.0041, 0.4959, 0.239], ["Ge", 0.2459, 0.7541, 0.239], ["Ge", 0.5041, 0.9959, 0.239], ["Ge", 0.7459, 0.2541, 0.239], ["Ge", 0.5041, 0.4959, 0.239], ["Ge", 0.7459, 0.7541, 0.239], ["Ge", 0.125, 0.375, 0.1983], ["Sn", 0.375, 0.125, 0.1983], ["Ge", 0.125, 0.875, 0.1983], ["Sn", 0.375, 0.625, 0.1983], ["Ge", 0.625, 0.375, 0.1983], ["Sn", 0.875, 0.125, 0.1983], ["Ge", 0.625, 0.875, 0.1983], ["Sn", 0.875, 0.625, 0.1983], ["Ge", 0.0041, 0.2541, 0.1576], ["Ge", 0.2459, 0.9959, 0.1576], ["Ge", 0.0041, 0.7541, 0.1576], ["Ge", 0.2459, 0.4959, 0.1576], ["Ge", 0.5041, 0.2541, 0.1576], ["Ge", 0.7459, 0.9959, 0.1576], ["Ge", 0.5041, 0.7541, 0.1576], ["Ge", 0.7459, 0.4959, 0.1576], ["Ge", 0.125, 0.125, 0.1195], ["Ge", 0.375, 0.375, 0.1195], ["Ge", 0.125, 0.625, 0.1195], ["Ge", 0.375, 0.875, 0.1195], ["Ge", 0.625, 0.125, 0.1195], ["Ge", 0.875, 0.375, 0.1195], ["Ge", 0.625, 0.625, 0.1195], ["Ge", 0.875, 0.875, 0.1195], ["Ge", 0.0028, 0.0008, 0.0793], ["Ge", 0.2411, 0.2632, 0.08], ["Ge", 0.0075, 0.493, 0.0802], ["Ge", 0.2532, 0.7464, 0.0814], ["Ge", 0.4946, 0.005, 0.0818], ["Ge", 0.7502, 0.2545, 0.0789], ["Ge", 0.5065, 0.4925, 0.078], ["Ge", 0.7419, 0.7535, 0.0798], ["Ge", 0.1068, 0.359, 0.036], ["Sn", 0.3743, 0.1397, 0.0379], ["Ge", 0.1268, 0.8684, 0.0441], ["Sn", 0.3767, 0.6219, 0.0354], ["Ge", 0.6246, 0.3628, 0.0357], ["Sn", 0.9032, 0.157, 0.0345], ["Ge", 0.611, 0.8803, 0.0436], ["Sn", 0.8727, 0.618, 0.0393], ["Ge", 0.9118, 0.2469, 0.9644], ["Ge", 0.2436, 0.9894, 0.0043], ["Ge", 0.0269, 0.7343, 0.0021], ["Ge", 0.2283, 0.5081, 0.9928], ["Ge", 0.5337, 0.214, 0.9897], ["Ge", 0.7383, 0.0086, 0.0092], ["Ge", 0.4695, 0.797, 0.9971], ["Ge", 0.7553, 0.478, 0.9957], ["O", 0.67, 0.1066, 0.6565], ["O", 0.8923, 0.6169, 0.4788], ["O", 0.9392, 0.6052, 0.6617], ["O", 0.1664, 0.1636, 0.5118], ["Ca", 0.8459, 0.1801, 0.6279], ["Ca", 0.1109, 0.5505, 0.8162], ["Ca", 0.5751, 0.1793, 0.7871], ["O", 0.8811, 0.5223, 0.8248], ["Ca", 0.4344, 0.1667, 0.8767], ["Ca", 0.5732, 0.5548, 0.4852], ["Ca", 0.4747, 0.7157, 0.6915], ["Ca", 0.4982, 0.1726, 0.6199], ["O", 0.9464, 0.2346, 0.8523], ["O", 0.7366, 0.3499, 0.8855], ["O", 0.9652, 0.1224, 0.6762], ["Ca", 0.0904, 0.2711, 0.4675], ["O", 0.4782, 0.8044, 0.8297], ["O", 0.7429, 0.2444, 0.4458], ["Ca", 0.9659, 0.9786, 0.9539], ["O", 0.131, 0.4029, 0.6813], ["O", 0.0002, 0.7896, 0.9575], ["O", 0.9833, 0.9744, 0.4447], ["Ca", 0.9989, 0.281, 0.5551], ["Ca", 0.688, 0.4677, 0.8432], ["Ca", 0.5141, 0.3554, 0.5434], ["Ca", 0.5814, 0.4811, 0.7427], ["O", 0.0428, 0.861, 0.7123], ["Ca", 0.5511, 0.7259, 0.5763], ["O", 0.7566, 0.9659, 0.5094], ["O", 0.5429, 0.5317, 0.6811], ["Ca", 0.7889, 0.7604, 0.505], ["O", 0.8495, 0.161, 0.5652], ["O", 0.2747, 0.8584, 0.7745], ["Ca", 0.4683, 0.8524, 0.7726], ["O", 0.5008, 0.0005, 0.8969], ["Ca", 0.2873, 0.0607, 0.7789], ["Ca", 0.376, 0.9164, 0.6106], ["Ca", 0.5448, 0.2279, 0.4502], ["O", 0.1323, 0.1301, 0.4178], ["O", 0.0839, 0.7361, 0.8327], ["Ca", 0.2608, 0.94, 0.6971], ["O", 0.914, 0.371, 0.4159], ["Ca", 0.3008, 0.6226, 0.7542], ["O", 0.3904, 0.1914, 0.816], ["Ca", 0.0147, 0.952, 0.6559], ["O", 0.6855, 0.4247, 0.5191], ["O", 0.5507, 0.1943, 0.5103], ["O", 0.0769, 0.2443, 0.6091], ["O", 0.507, 0.4253, 0.4367], ["O", 0.4733, 0.045, 0.7523], ["Ca", 0.0215, 0.1071, 0.7359], ["O", 0.6288, 0.0898, 0.9812], ["Ca", 0.1571, 0.2053, 0.6633], ["O", 0.0927, 0.9522, 0.5464], ["O", 0.7582, 0.8368, 0.8916], ["Ca", 0.6123, 0.9131, 0.8545], ["O", 0.8644, 0.1344, 0.9353], ["O", 0.931, 0.4636, 0.5792], ["Ca", 0.8235, 0.4432, 0.4695], ["Ca", 0.7891, 0.1704, 0.8779], ["O", 0.594, 0.3311, 0.5989], ["O", 0.4245, 0.8767, 0.4186], ["O", 0.4349, 0.9076, 0.6742], ["O", 0.5912, 0.0408, 0.4303], ["O", 0.1259, 0.6262, 0.9855], ["O", 0.1989, 0.8192, 0.4465], ["Ca", 0.858, 0.0156, 0.8022], ["Ca", 0.8114, 0.7132, 0.9377], ["O", 0.1404, 0.3531, 0.8075], ["O", 0.5955, 0.72, 0.5162], ["Ca", 0.1774, 0.0929, 0.5818], ["O", 0.8169, 0.3525, 0.6599], ["O", 0.4868, 0.6683, 0.7547], ["O", 0.2742, 0.5047, 0.9468], ["O", 0.0734, 0.0457, 0.7958], ["Ca", 0.5803, 0.003, 0.5388], ["Ca", 0.8396, 0.8661, 0.7267], ["O", 0.3376, 0.4119, 0.7417], ["O", 0.8721, 0.8173, 0.7878], ["O", 0.7908, 0.9123, 0.9748], ["Ca", 0.2056, 0.2273, 0.9426], ["O", 0.9309, 0.7421, 0.5515], ["Ca", 0.0688, 0.6758, 0.4606], ["Ca", 0.8786, 0.7006, 0.6078], ["Ca", 0.8785, 0.6246, 0.7729], ["Ca", 0.1377, 0.9799, 0.4881], ["Ca", 0.9109, 0.446, 0.7059], ["O", 0.197, 0.9958, 0.6394], ["O", 0.0659, 0.5713, 0.7536], ["Ca", 0.6144, 0.4188, 0.9252], ["O", 0.3746, 0.1024, 0.5782], ["O", 0.3402, 0.7561, 0.5762], ["Ca", 0.4909, 0.6134, 0.8215], ["O", 0.3541, 0.8991, 0.9825], ["O", 0.5253, 0.7795, 0.9528], ["O", 0.6429, 0.6048, 0.4201], ["Ca", 0.1428, 0.3716, 0.7424], ["Ca", 0.6353, 0.9371, 0.936], ["Ca", 0.0028, 0.4241, 0.6332], ["O", 0.6984, 0.6383, 0.6093], ["O", 0.5462, 0.5446, 0.8812], ["Ca", 0.695, 0.9176, 0.6355], ["Ca", 0.7564, 0.2309, 0.5162], ["O", 0.4262, 0.9517, 0.5054], ["Ca", 0.0898, 0.6642, 0.6969], ["O", 0.6828, 0.821, 0.6911], ["Ca", 0.1339, 0.7762, 0.5611], ["O", 0.8168, 0.0445, 0.7448], ["O", 0.7698, 0.5492, 0.7309], ["Ca", 0.1215, 0.6639, 0.9229], ["O", 0.3023, 0.5823, 0.8164], ["Ca", 0.7245, 0.6242, 0.6743], ["Ca", 0.7363, 0.4592, 0.5832], ["Ca", 0.353, 0.3814, 0.804], ["Ca", 0.1277, 0.1813, 0.8421], ["Ca", 0.8975, 0.9628, 0.5574], ["Ca", 0.4242, 0.6428, 0.9182], ["O", 0.5685, 0.9095, 0.5917], ["O", 0.8097, 0.3663, 0.9638], ["O", 0.5533, 0.4287, 0.8025], ["O", 0.4976, 0.266, 0.9461], ["Ca", 0.9186, 0.4153, 0.8964], ["O", 0.2861, 0.2875, 0.4401], ["Ca", 0.2774, 0.7728, 0.8384], ["Ca", 0.7885, 0.2008, 0.7094], ["O", 0.8773, 0.9003, 0.6169], ["Ca", 0.3329, 0.4639, 0.679], ["O", 0.945, 0.3415, 0.5006], ["O", 0.2845, 0.6569, 0.6941], ["O", 0.28, 0.7632, 0.9011], ["Ca", 0.5323, 0.8441, 0.471], ["O", 0.606, 0.2729, 0.7276], ["O", 0.7297, 0.8141, 0.4426], ["O", 0.1157, 0.4969, 0.4357], ["Ca", 0.6069, 0.3546, 0.663], ["O", 0.4119, 0.4888, 0.5119], ["O", 0.3943, 0.6759, 0.4578], ["O", 0.0299, 0.3083, 0.9409], ["O", 0.6925, 0.5625, 0.9613], ["Ca", 0.7819, 0.0031, 0.4508], ["O", 0.2213, 0.131, 0.723], ["O", 0.9424, 0.6085, 0.9029], ["Ca", 0.3254, 0.9431, 0.9196], ["Ca", 0.5792, 0.0018, 0.7022], ["O", 0.1657, 0.0385, 0.965], ["O", 0.9496, 0.2931, 0.7439], ["Ca", 0.3605, 0.1223, 0.5177], ["Ca", 0.0782, 0.8498, 0.7806], ["O", 0.4089, 0.2794, 0.6635], ["Ca", 0.983, 0.5604, 0.53], ["Ca", 0.9034, 0.7224, 0.8535], ["Ca", 0.3215, 0.4734, 0.4577], ["O", 0.693, 0.0802, 0.8298], ["Ca", 0.409, 0.2302, 0.7206], ["Ca", 0.9404, 0.3409, 0.8029], ["O", 0.1522, 0.6495, 0.5148], ["Ca", 0.3431, 0.6735, 0.5205], ["O", 0.2537, 0.1381, 0.8929]]}, "structure_after_r2scan": {"lattice_angstrom": [[11.592, 0.0, 0.0], [0.0, 11.592, 0.0], [0.0, 0.0, 36.774]], "sites_fractional": [["Ge", 0.0391, 0.9889, 0.401], ["Ge", 0.235, 0.2091, 0.4024], ["Ge", 0.0149, 0.4611, 0.3966], ["Ge", 0.314, 0.7443, 0.4211], ["Ge", 0.507, 0.9662, 0.3922], ["Ge", 0.7863, 0.2646, 0.399], ["Ge", 0.5372, 0.4956, 0.3952], ["Ge", 0.7195, 0.7194, 0.4035], ["Ge", 0.1335, 0.3479, 0.3557], ["Sn", 0.3813, 0.1134, 0.3563], ["Ge", 0.156, 0.8555, 0.3584], ["Sn", 0.371, 0.6203, 0.3621], ["Ge", 0.6484, 0.3701, 0.3548], ["Sn", 0.887, 0.1026, 0.3589], ["Ge", 0.6304, 0.8483, 0.3539], ["Sn", 0.8918, 0.6285, 0.3631], ["Ge", 0.9991, 0.2446, 0.3151], ["Ge", 0.2421, 0.9937, 0.3147], ["Ge", 0.0101, 0.7628, 0.3169], ["Ge", 0.2443, 0.491, 0.3175], ["Ge", 0.5083, 0.2553, 0.3167], ["Ge", 0.744, 0.9893, 0.3162], ["Ge", 0.4943, 0.7449, 0.3152], ["Ge", 0.7585, 0.505, 0.3166], ["Ge", 0.125, 0.125, 0.2771], ["Ge", 0.375, 0.375, 0.2771], ["Ge", 0.125, 0.625, 0.2771], ["Ge", 0.375, 0.875, 0.2771], ["Ge", 0.625, 0.125, 0.2771], ["Ge", 0.875, 0.375, 0.2771], ["Ge", 0.625, 0.625, 0.2771], ["Ge", 0.875, 0.875, 0.2771], ["Ge", 0.0041, 0.9959, 0.239], ["Ge", 0.2459, 0.2541, 0.239], ["Ge", 0.0041, 0.4959, 0.239], ["Ge", 0.2459, 0.7541, 0.239], ["Ge", 0.5041, 0.9959, 0.239], ["Ge", 0.7459, 0.2541, 0.239], ["Ge", 0.5041, 0.4959, 0.239], ["Ge", 0.7459, 0.7541, 0.239], ["Ge", 0.125, 0.375, 0.1983], ["Sn", 0.375, 0.125, 0.1983], ["Ge", 0.125, 0.875, 0.1983], ["Sn", 0.375, 0.625, 0.1983], ["Ge", 0.625, 0.375, 0.1983], ["Sn", 0.875, 0.125, 0.1983], ["Ge", 0.625, 0.875, 0.1983], ["Sn", 0.875, 0.625, 0.1983], ["Ge", 0.0041, 0.2541, 0.1576], ["Ge", 0.2459, 0.9959, 0.1576], ["Ge", 0.0041, 0.7541, 0.1576], ["Ge", 0.2459, 0.4959, 0.1576], ["Ge", 0.5041, 0.2541, 0.1576], ["Ge", 0.7459, 0.9959, 0.1576], ["Ge", 0.5041, 0.7541, 0.1576], ["Ge", 0.7459, 0.4959, 0.1576], ["Ge", 0.125, 0.125, 0.1195], ["Ge", 0.375, 0.375, 0.1195], ["Ge", 0.125, 0.625, 0.1195], ["Ge", 0.375, 0.875, 0.1195], ["Ge", 0.625, 0.125, 0.1195], ["Ge", 0.875, 0.375, 0.1195], ["Ge", 0.625, 0.625, 0.1195], ["Ge", 0.875, 0.875, 0.1195], ["Ge", 0.005, 0.9988, 0.0792], ["Ge", 0.24, 0.2651, 0.0802], ["Ge", 0.0056, 0.4949, 0.0805], ["Ge", 0.253, 0.7457, 0.0813], ["Ge", 0.4951, 0.0036, 0.0825], ["Ge", 0.7503, 0.2555, 0.0792], ["Ge", 0.5033, 0.4946, 0.0781], ["Ge", 0.7409, 0.7539, 0.0799], ["Ge", 0.0985, 0.3564, 0.0377], ["Sn", 0.3699, 0.1348, 0.0393], ["Ge", 0.1269, 0.8652, 0.0431], ["Sn", 0.3699, 0.6183, 0.0339], ["Ge", 0.6207, 0.3627, 0.0372], ["Sn", 0.9032, 0.1558, 0.0346], ["Ge", 0.6109, 0.8811, 0.0434], ["Sn", 0.8696, 0.6183, 0.0385], ["Ge", 0.9124, 0.2428, 0.9655], ["Ge", 0.245, 0.9863, 0.0035], ["Ge", 0.0262, 0.7301, 0.0011], ["Ge", 0.2133, 0.5002, 0.9946], ["Ge", 0.5254, 0.2167, 0.993], ["Ge", 0.7329, 0.012, 0.0089], ["Ge", 0.4694, 0.7948, 0.9976], ["Ge", 0.7478, 0.4768, 0.9964], ["O", 0.6448, 0.1049, 0.6542], ["O", 0.8659, 0.6201, 0.4753], ["O", 0.9114, 0.6056, 0.6601], ["O", 0.1344, 0.2012, 0.5182], ["Ca", 0.8309, 0.1802, 0.6244], ["Ca", 0.0827, 0.5493, 0.8178], ["Ca", 0.5548, 0.1674, 0.7825], ["O", 0.8546, 0.5242, 0.8233], ["Ca", 0.4183, 0.1552, 0.868], ["Ca", 0.5454, 0.5611, 0.4828], ["Ca", 0.4426, 0.7088, 0.6901], ["Ca", 0.4737, 0.1761, 0.6171], ["O", 0.9079, 0.1838, 0.8393], ["O", 0.7242, 0.3539, 0.8876], ["O", 0.9379, 0.1182, 0.6758], ["Ca", 0.0598, 0.276, 0.4678], ["O", 0.4562, 0.7996, 0.8293], ["O", 0.7257, 0.2377, 0.443], ["Ca", 0.9601, 0.9846, 0.956], ["O", 0.1024, 0.4033, 0.6807], ["O", 0.9909, 0.7961, 0.9585], ["O", 0.971, 0.9484, 0.442], ["Ca", 0.9797, 0.2893, 0.5529], ["Ca", 0.6682, 0.4651, 0.8435], ["Ca", 0.4968, 0.3591, 0.5415], ["Ca", 0.5569, 0.4803, 0.7416], ["O", 0.0161, 0.8593, 0.7111], ["Ca", 0.5249, 0.7317, 0.5747], ["O", 0.7257, 0.966, 0.5068], ["O", 0.519, 0.5309, 0.68], ["Ca", 0.7588, 0.762, 0.5033], ["O", 0.8325, 0.1639, 0.5618], ["O", 0.252, 0.8433, 0.774], ["Ca", 0.4466, 0.846, 0.7718], ["O", 0.4795, 0.9987, 0.8968], ["Ca", 0.2633, 0.0509, 0.7751], ["Ca", 0.3435, 0.9148, 0.6094], ["Ca", 0.5259, 0.2202, 0.4476], ["O", 0.1228, 0.1138, 0.421], ["O", 0.062, 0.7359, 0.8367], ["Ca", 0.2294, 0.9358, 0.6942], ["O", 0.9009, 0.3646, 0.415], ["Ca", 0.2702, 0.6288, 0.7545], ["O", 0.3667, 0.1862, 0.8096], ["Ca", 0.9873, 0.9495, 0.654], ["O", 0.6626, 0.4328, 0.5175], ["O", 0.5269, 0.1995, 0.5077], ["O", 0.0425, 0.2436, 0.6087], ["O", 0.4911, 0.4189, 0.4344], ["O", 0.4514, 0.0342, 0.7487], ["Ca", 0.9975, 0.1078, 0.7357], ["O", 0.6234, 0.0974, 0.9825], ["Ca", 0.1273, 0.202, 0.6618], ["O", 0.0805, 0.9553, 0.5399], ["O", 0.7367, 0.8436, 0.8912], ["Ca", 0.5899, 0.9095, 0.8546], ["O", 0.8624, 0.1386, 0.9339], ["O", 0.9079, 0.4773, 0.5782], ["Ca", 0.7945, 0.4481, 0.4656], ["Ca", 0.7669, 0.1705, 0.8785], ["O", 0.5709, 0.3342, 0.5976], ["O", 0.4162, 0.8617, 0.4154], ["O", 0.4014, 0.8968, 0.6707], ["O", 0.5727, 0.0305, 0.4307], ["O", 0.1202, 0.6226, 0.9806], ["O", 0.1892, 0.8026, 0.4406], ["Ca", 0.8372, 0.0272, 0.8054], ["Ca", 0.7871, 0.7287, 0.9396], ["O", 0.1087, 0.3514, 0.8082], ["O", 0.5597, 0.7274, 0.5145], ["Ca", 0.1549, 0.0997, 0.5761], ["O", 0.7924, 0.3497, 0.6574], ["O", 0.4603, 0.6646, 0.7531], ["O", 0.2639, 0.4615, 0.9511], ["O", 0.066, 0.0378, 0.7929], ["Ca", 0.5169, 0.0192, 0.5385], ["Ca", 0.8135, 0.8727, 0.7279], ["O", 0.3097, 0.4069, 0.7405], ["O", 0.8509, 0.8157, 0.7884], ["O", 0.7797, 0.9196, 0.9726], ["Ca", 0.2108, 0.2537, 0.9396], ["O", 0.9047, 0.7471, 0.5481], ["Ca", 0.0431, 0.6775, 0.4566], ["Ca", 0.8565, 0.7002, 0.6046], ["Ca", 0.8537, 0.6236, 0.7714], ["Ca", 0.1643, 0.9572, 0.4836], ["Ca", 0.8802, 0.4417, 0.7036], ["O", 0.1696, 0.9958, 0.6362], ["O", 0.0461, 0.579, 0.7547], ["Ca", 0.5882, 0.4187, 0.9255], ["O", 0.3577, 0.1101, 0.5715], ["O", 0.3138, 0.756, 0.5731], ["Ca", 0.4654, 0.6081, 0.8213], ["O", 0.3587, 0.8996, 0.9813], ["O", 0.5323, 0.7738, 0.9543], ["O", 0.6414, 0.5897, 0.4195], ["Ca", 0.1127, 0.3795, 0.7422], ["Ca", 0.6154, 0.9477, 0.9368], ["Ca", 0.9773, 0.4271, 0.6317], ["O", 0.6736, 0.6463, 0.6074], ["O", 0.5262, 0.5455, 0.8815], ["Ca", 0.6742, 0.92, 0.631], ["Ca", 0.7354, 0.2326, 0.5141], ["O", 0.3623, 0.9779, 0.4963], ["Ca", 0.0613, 0.6624, 0.6961], ["O", 0.6632, 0.8276, 0.6886], ["Ca", 0.1058, 0.7808, 0.5577], ["O", 0.7973, 0.0513, 0.747], ["O", 0.7445, 0.5503, 0.729], ["Ca", 0.0959, 0.6838, 0.9188], ["O", 0.2763, 0.5785, 0.8162], ["Ca", 0.7002, 0.6304, 0.6729], ["Ca", 0.7129, 0.4639, 0.5824], ["Ca", 0.3279, 0.3781, 0.8017], ["Ca", 0.1022, 0.1725, 0.839], ["Ca", 0.8777, 0.9671, 0.5518], ["Ca", 0.4163, 0.6569, 0.9176], ["O", 0.5342, 0.9172, 0.5899], ["O", 0.8092, 0.3605, 0.9679], ["O", 0.5297, 0.4301, 0.8026], ["O", 0.4843, 0.2691, 0.9504], ["Ca", 0.8836, 0.4383, 0.9111], ["O", 0.2804, 0.2664, 0.4452], ["Ca", 0.2563, 0.7702, 0.8383], ["Ca", 0.7615, 0.1932, 0.7061], ["O", 0.8563, 0.9052, 0.6123], ["Ca", 0.3036, 0.4602, 0.6787], ["O", 0.9135, 0.3482, 0.499], ["O", 0.2555, 0.6524, 0.6934], ["O", 0.2653, 0.7691, 0.9013], ["Ca", 0.5033, 0.8617, 0.471], ["O", 0.5809, 0.2713, 0.726], ["O", 0.7056, 0.8092, 0.4416], ["O", 0.0989, 0.486, 0.4367], ["Ca", 0.582, 0.3544, 0.6616], ["O", 0.3854, 0.481, 0.5096], ["O", 0.3817, 0.6668, 0.4574], ["O", 0.024, 0.3137, 0.9417], ["O", 0.6951, 0.5516, 0.9581], ["Ca", 0.7664, 0.9959, 0.4492], ["O", 0.1975, 0.1223, 0.7198], ["O", 0.9161, 0.6236, 0.9045], ["Ca", 0.3027, 0.9552, 0.9192], ["Ca", 0.5461, 0.9925, 0.6968], ["O", 0.1684, 0.0381, 0.9645], ["O", 0.9267, 0.297, 0.7432], ["Ca", 0.3224, 0.1638, 0.51], ["Ca", 0.0542, 0.8438, 0.7805], ["O", 0.3837, 0.2783, 0.6618], ["Ca", 0.9553, 0.5639, 0.5265], ["Ca", 0.8746, 0.7267, 0.8528], ["Ca", 0.3043, 0.4635, 0.4549], ["O", 0.6555, 0.0823, 0.8313], ["Ca", 0.3819, 0.2266, 0.7189], ["Ca", 0.9109, 0.3359, 0.8024], ["O", 0.1248, 0.656, 0.5113], ["Ca", 0.3154, 0.6618, 0.5191], ["O", 0.2407, 0.1453, 0.89]]}, "definitions": "The barrier for holes is the channel's valence edge less the insulator's, and that for electrons is the insulator's conduction edge less the channel's. By our own rule, the glass's valence edge passes over one filled level for every 20 anions, which in oxides usually puts it 0.2 to 0.7 eV under the highest, and with nitrogen can put it further. Its conduction edge passes over up to as many empty levels that are spread over fewer than ten atoms.", "notes_on_the_results": {"caveats": ["The channel has next to no gap in this calculation, and any that the real one has would lower the barrier for electrons."]}, "run_times": ["r²SCAN and HSE06 on the channel's crystal in our DFT code (8 atoms): 55 s on 16 vCPUs (Intel Xeon).", "melt, quench and vibrations of the glass with PET-MAD, 6 runs (112 atoms): 1,870 to 2,284 s each on 4 vCPUs (AMD EPYC).", "r²SCAN relaxation of the glass in our DFT code, 6 runs (112 atoms): 133 to 741 s each on 16 vCPUs (AMD EPYC).", "levels of the glass in our DFT code, once with HSE06 and twice with dielectric-dependent PBE0, 6 runs (112 atoms): 326 to 710 s each on 16 vCPUs (AMD EPYC, Intel Xeon).", "melt and quench of the insulator on the channel with PET-MAD, 10 runs (246 atoms): 545 to 1,085 s each on 16 vCPUs (AMD EPYC, Intel Xeon).", "r²SCAN relaxation of the stack in our DFT code, 10 runs (246 atoms): 425 to 986 s each on 16 vCPUs (AMD EPYC, Intel Xeon)."]}